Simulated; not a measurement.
{"formula": "In3GaP4", "space_group": "P-43m", "property": "shifts of the vibrations at Γ with pressure", "method": {"name": "harmonic modes at Γ, from force constants by perturbation theory in r²SCAN, in cells with 2% less and more volume, with the shape and atoms relaxed", "program": "The DFT code, with our own scripts for the modes and their slopes", "known_error": "In our tests on 14 insulators without moments, half of 62 measured slopes, all under 10 cm⁻¹ per GPa, were met within 0.4, and nine in ten within 1.1."}, "notes": ["A Grüneisen parameter is −d ln ν/d ln V, and a slope is that times the frequency over the bulk modulus, both at zero pressure and 0 K.", "In our tests, two codes' Grüneisen parameters differed by up to 0.15 for lines above 170 cm⁻¹, and mostly by up to 0.4 for those from 90 to 150, and none under 90 was compared. For a line near 90 cm⁻¹ that pressure softens fast, they were −5.9 and −4.4.", "Polar modes are taken at their transverse frequencies.", "The remaining notes are on the crystal's structure and ground state.", "The gap in r²SCAN is typically 20 to 30% too narrow, by our tests."], "structure": {"cell": {"a": 5.792}, "sites": [["In", "3c", 0, 0.5, 0.5], ["Ga", "1a", 0, 0, 0], ["P", "4e", 0.2388, 0.2388, 0.2388]], "relaxed_in": "r²SCAN", "starting_structure": "a calculated one from the Alexandria database"}, "values": {"highest_mode_slope_cm-1_per_GPa": 5.4, "highest_mode_gruneisen_parameter": 1.16, "least_gruneisen_parameter_of_modes_from_50_cm-1": -1.2, "modes": [{"frequency_cm-1": 71, "symmetry": "T1", "allowed_in": "neither Raman nor infrared", "gruneisen_parameter": -1.2, "slope_cm-1_per_GPa": -1.2, "kinetic_energy_and_motion": "In 86%"}, {"frequency_cm-1": 83, "symmetry": "T2", "allowed_in": "Raman and infrared", "gruneisen_parameter": -0.9, "slope_cm-1_per_GPa": -1.1, "kinetic_energy_and_motion": "In 53%, Ga 32%"}, {"frequency_cm-1": 197, "symmetry": "T2", "allowed_in": "Raman and infrared", "gruneisen_parameter": 1.02, "slope_cm-1_per_GPa": 2.8, "kinetic_energy_and_motion": "In 62%, Ga 36%"}, {"frequency_cm-1": 308, "symmetry": "T2", "allowed_in": "Raman and infrared", "gruneisen_parameter": 1.21, "slope_cm-1_per_GPa": 5.2, "kinetic_energy_and_motion": "P 79%, In 17%; stretches In–P"}, {"frequency_cm-1": 321, "symmetry": "T2", "allowed_in": "Raman and infrared", "gruneisen_parameter": 1.68, "slope_cm-1_per_GPa": 7.5, "kinetic_energy_and_motion": "P 82%; stretches Ga–P"}, {"frequency_cm-1": 325, "symmetry": "T1", "allowed_in": "neither Raman nor infrared", "gruneisen_parameter": 1.37, "slope_cm-1_per_GPa": 6.2, "kinetic_energy_and_motion": "P 86%; stretches In–P"}, {"frequency_cm-1": 329, "symmetry": "A1", "allowed_in": "Raman", "gruneisen_parameter": 1.4, "slope_cm-1_per_GPa": 6.4, "kinetic_energy_and_motion": "P 100%; stretches Ga–P"}, {"frequency_cm-1": 335, "symmetry": "E", "allowed_in": "Raman", "gruneisen_parameter": 1.16, "slope_cm-1_per_GPa": 5.4, "kinetic_energy_and_motion": "P 100%; stretches In–P"}], "bulk_modulus_GPa": 72}, "ground_state": {"method": "r²SCAN", "program": "dft", "energy_above_hull_meV_per_atom": 19, "magnetic_order": "none"}, "notes_on_the_results": {"notes": ["A separate calculation of its harmonic spectrum, by frozen waves, found no imaginary mode at its own wavevectors."]}, "run_times": {"this_property": ["r²SCAN relaxation in a fixed cell, 3 runs (8 atoms, 256 k-points): from 13 s (2 steps) to 17 s (3 steps) on 4 vCPUs (AMD EPYC), summing to 43 s.", "r²SCAN DFPT Γ-point phonons with their ground state, 3 runs (8 atoms, 108 k-points): 15 to 17 s each on 16 vCPUs (AMD EPYC), summing to 48 s.", "Together these used 16 vCPU-minutes."]}}